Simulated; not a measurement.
{"formula": "Ru2ZnB", "space_group": "Cmcm", "property": "Mössbauer parameters", "of": {"nucleus": "99Ru"}, "method": {"name": "r²SCAN", "program": "dft", "known_error": "In our tests its isomer shifts missed 11 measured ones by 0.06 mm/s on average, of a range of 1.9."}, "notes": ["The parameters are for atoms at rest. Velocities are for the γ ray of 89.4 keV. The coupling is eQVzz, for the excited level's tabulated quadrupole moment Q of +231 mb (Stone, IAEA, INDC(NDS)-0833, 2021).", "The isomer shift is against Ru metal, from the density at the nucleus by a straight line that is fitted to the measured shifts of 11 sites. Four of those are complex ions, which we calculated in salts of our own choice. We haven't compared this nucleus's calculated couplings with measured ones."], "structure": {"cell": {"a": 2.878, "b": 11.087, "c": 5.891}, "sites": [["Ru", "8f", 0, 0.1478, 0.0023], ["Zn", "4c", 0, 0.5022, 0.25], ["B", "4c", 0, 0.2882, 0.25]], "relaxed_in": "r²SCAN", "starting_structure": "a calculated one from the Alexandria database"}, "values": {"sites": {"Ru": {"isomer_shift_mm_per_s": -0.31, "quadrupole_coupling_mm_per_s": -0.71, "Vzz_1e21_V_per_m2": -9.14, "asymmetry": 0.03, "Vzz_axis": "along c"}}}, "ground_state": {"method": "r²SCAN", "program": "dft", "energy_above_hull_meV_per_atom": 17, "magnetic_order": "none"}, "notes_on_the_results": {"notes": ["By Löwdin's projections, Ru's d orbitals hold 7.40 electrons, and dxy + dx²−y² − (dxz + dyz)/2 − dz² is −0.17, with z along the axis of Vzz. These counts move charge from anions to cations, so they compare only between sites with like neighbours, and to about 0.03 electron. A positive imbalance makes Vzz more positive, but uneven p orbitals, which aren't counted, often outweigh it."]}, "run_times": {"this_property": ["r²SCAN single point with electric field gradients, 2 runs (8 atoms): 12 s (2,160 k-points) and 20 s (4,200 k-points) on 16 vCPUs (AMD EPYC).", "r²SCAN single point (8 atoms, 1,120 k-points): 33 s on 4 vCPUs (AMD EPYC).", "Together these used 11 vCPU-minutes."]}}